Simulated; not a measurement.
{"formula": "C16H12N2O2", "space_group": "P-1", "property": "spin–orbit splittings at the band edges", "method": {"name": "r²SCAN with spin–orbit coupling", "program": "dft", "known_error": "In our tests on 11 semiconductors with no atom heavier than tellurium, r²SCAN's split-off energies were typically 5% under the measured ones (in Carrier and Wei, arXiv:cond-mat/0403409), while its gaps are usually too narrow, and its spin splittings have had only one test against measurement (Sakano et al., arXiv:1205.3005)."}, "notes": ["The bands, and so the gap, were made self-consistent with spin–orbit coupling, with no atom moved.", "The crystal has an inversion, which with time reversal keeps every level twofold, so no band's spins are split.", "Coordinates of k are in the reciprocal axes of the conventional cell.", "The remaining notes are on the crystal's structure and ground state.", "In a crystal of molecules, the gap in r²SCAN+rVV10 was typically 35 to 45% narrower than by G₀W₀ in our tests."], "structure": {"cell": {"a": 5.742, "b": 6.592, "c": 8.651, "alpha": 77.88, "beta": 71.02, "gamma": 66.77}, "sites": [["C", "2i", 0.0016, 0.454, 0.209], ["C", "2i", 0.0577, 0.8052, 0.1015], ["C", "2i", 0.0547, 0.2561, 0.302], ["C", "2i", 0.2037, 0.0631, 0.8894], ["C", "2i", 0.2263, 0.2077, 0.4008], ["C", "2i", 0.2613, 0.8677, 0.9916], ["C", "2i", 0.2818, 0.5663, 0.307], ["C", "2i", 0.3347, 0.357, 0.404], ["H", "2i", 0.0328, 0.86, 0.7022], ["H", "2i", 0.1329, 0.4941, 0.8666], ["H", "2i", 0.27, 0.0499, 0.4752], ["H", "2i", 0.3614, 0.1132, 0.8036], ["H", "2i", 0.4645, 0.765, 0.9851], ["H", "2i", 0.4591, 0.3281, 0.4836], ["O", "2i", 0.3655, 0.7125, 0.3079], ["N", "2i", 0.1164, 0.602, 0.2055]], "relaxed_in": "r²SCAN+rVV10", "starting_structure": "a measured one from the Crystallography Open Database"}, "values": {"r²SCAN_gap_without_the_coupling_eV": 2.83, "r²SCAN_gap_with_the_coupling_eV": 2.83, "valence_top_at": "near k = (0.33, 0.25, −0.25)", "conduction_bottom_at": "zone-boundary point k = (0.5, 0, 0.5)", "valence_spin_splitting_meV": 0, "valence_spin_splitting_coefficient_α_eV_Å": 0, "conduction_spin_splitting_meV": 0, "conduction_spin_splitting_coefficient_α_eV_Å": 0}, "ground_state": {"method": "r²SCAN+rVV10", "program": "dft", "energy_above_hull_meV_per_atom": 214, "magnetic_order": "none"}, "notes_on_the_results": {"notes": ["Without the coupling, neither edge is a threefold level that lies clear of the other bands, so no split-off energy is given.", "The remaining notes are on the crystal's structure and ground state.", "Its volume ends 7% smaller than in the measured structure from which it began. The calculation leaves out thermal and zero-point expansion."]}, "run_times": {"this_property": ["r²SCAN single point (32 atoms, 32 k-points): 13 s on 4 vCPUs (Intel Xeon).", "r²SCAN single point (32 atoms, 168 k-points): 11 s on 16 vCPUs (AMD EPYC).", "r²SCAN single point with band energies, 3 runs (32 atoms, 32 k-points): from 6 s (bands at 30 k-points) to 9 s (bands at 156 k-points) on 16 vCPUs (AMD EPYC), summing to 23 s.", "r²SCAN+SOC single point with band energies (32 atoms, 32 k-points, with a search for the band edges over many further k-points): 11 s on 16 vCPUs (AMD EPYC).", "Together these used 13 vCPU-minutes."]}}